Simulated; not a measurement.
{"formula": "KHF2", "space_group": "R-3m", "property": "spin–orbit splittings at the band edges", "method": {"name": "r²SCAN with spin–orbit coupling", "program": "dft", "known_error": "In our tests on 11 semiconductors with no atom heavier than tellurium, r²SCAN's split-off energies were typically 5% under the measured ones (in Carrier and Wei, arXiv:cond-mat/0403409), while its gaps are usually too narrow, and its spin splittings have had only one test against measurement (Sakano et al., arXiv:1205.3005)."}, "notes": ["The bands, and so the gap, were made self-consistent with spin–orbit coupling, with no atom moved.", "The crystal has an inversion, which with time reversal keeps every level twofold, so no band's spins are split.", "Coordinates of k are in the reciprocal axes of the conventional cell.", "The remaining notes are on the crystal's structure and ground state.", "The gap of a halide in r²SCAN is typically 25 to 35% too narrow, by our tests."], "structure": {"cell": {"a": 4.056, "c": 14.327}, "sites": [["K", "3a", 0, 0, 0], ["H", "3b", 0, 0, 0.5], ["F", "6c", 0, 0, 0.4207]], "relaxed_in": "r²SCAN", "starting_structure": "a calculated one from the Alexandria database"}, "values": {"r²SCAN_gap_without_the_coupling_eV": 7.37, "r²SCAN_gap_with_the_coupling_eV": 7.35, "valence_top_at": "zone-boundary point k = (0, 0, 1.5)", "conduction_bottom_at": "Γ", "valence_spin_splitting_meV": 0, "valence_spin_splitting_coefficient_α_eV_Å": 0, "conduction_spin_splitting_meV": 0, "conduction_spin_splitting_coefficient_α_eV_Å": 0}, "ground_state": {"method": "r²SCAN", "program": "dft", "energy_above_hull_meV_per_atom": 20, "magnetic_order": "none"}, "notes_on_the_results": {"notes": ["Without the coupling, neither edge is a threefold level that lies clear of the other bands, so no split-off energy is given.", "The remaining notes are on the crystal's structure and ground state.", "The crystal lies 20 meV per atom above another structure of this formula, a measured one (COD 1009029) in space group I4/mcm."]}, "run_times": {"this_property": ["r²SCAN+SOC single point with band energies (4 atoms, 196 k-points, with a search for the band edges over many further k-points): 10 s on 4 vCPUs (Intel Xeon)."]}}